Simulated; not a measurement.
{"formula": "TiO", "space_group": "Pm", "property": "magnetic ground state among collinear orders", "method": {"name": "r²SCAN+U (U = 1.4 eV on Ti)", "program": "dft", "known_error": "On oxides and halides with a U in our tests, it told rightly whether a magnet has a net moment or is an antiferromagnet in 158 of 184, missed measured ordered moments by 0.3 μB on average, and gave an order to 10 of 11 that really have none. Its competing phases and elements may have used any of our builds. Put on one zero, their energies agreed within 0.13 meV per atom in nine of ten, but about one magnetic run in fifty ended in another state."}, "notes": ["The moments are spins alone, and a site's is that within a sphere whose radius is about 0.4 of its atom's shortest bond.", "A label such as Ti1 counts that element's sites, in the structure's order.", "A U can give moments to a compound with one d electron that really has none, as it does the metal SrVO₃, and VO₂, whose ions really pair."], "caution": "Some of these results are doubtful; see the notes after them.", "values": {"magnetic_order": "antiferromagnetic", "kind_of_order_is_decided_in_this_method": true, "net_moment_μB_per_formula_unit": 0.0, "site_moments_μB": {"Ti1": [0.66, -0.66], "Ti2": [0.48, -0.48], "Ti3": [0.63, -0.63], "Ti4": [0.63, -0.63], "Ti5": [0.35, -0.35], "Ti6": [0.61, -0.61]}, "list_of_orders": [{"order": "the ground state's order (spins opposed in all of the Ti1–Ti2 pairs at 2.79 Å, none of the Ti2–Ti6 pairs at 2.83 Å, all at 4.04 Å, none of the Ti1–Ti6 pairs at 4.06 Å and all of the Ti1–Ti5 pairs at 4.10 Å)", "energy_meV_per_magnetic_atom": -17.8}, {"order": "spins opposed in all of the Ti1–Ti2 pairs at 2.79 Å, all of the Ti2–Ti6 pairs at 2.83 Å, none at 4.04 Å, all of the Ti1–Ti6 pairs at 4.06 Å and none of the Ti1–Ti5 pairs at 4.10 Å", "energy_meV_per_magnetic_atom": -14.4}, {"order": "no moments", "energy_meV_per_magnetic_atom": 0}]}, "structure": {"cell": {"a": 7.704, "b": 2.882, "c": 8.75, "beta": 100.6}, "sites": [["Ti", "1a", 0, 0, 0], ["Ti", "1a", -0.0007, 0, 0.6761], ["Ti", "1a", 0.3304, 0, 0.2215], ["Ti", "1a", 0.3325, 0, 0.5607], ["Ti", "1a", 0.6678, 0, 0.1179], ["Ti", "1a", 0.6684, 0, 0.7799], ["Ti", "1b", 0.0145, 0.5, 0.3391], ["Ti", "1b", 0.3368, 0.5, 0.8925], ["Ti", "1b", 0.6558, 0.5, 0.4513], ["O", "1b", 0.0802, 0.5, 0.8517], ["O", "1b", 0.1285, 0.5, 0.1582], ["O", "1b", 0.1278, 0.5, 0.5595], ["O", "1b", 0.3976, 0.5, 0.4033], ["O", "1b", 0.463, 0.5, 0.1067], ["O", "1b", 0.4665, 0.5, 0.7199], ["O", "1b", 0.765, 0.5, 0.2704], ["O", "1b", 0.774, 0.5, 0.9676], ["O", "1b", 0.7951, 0.5, 0.6606]], "relaxed_in": "r²SCAN+U (U = 1.4 eV on Ti)", "starting_structure": "a calculated one from the Open Quantum Materials Database"}, "ground_state": {"method": "r²SCAN+U", "program": "dft", "energy_above_hull_meV_per_atom": 64}, "notes_on_the_results": {"notes": ["By their coarse meshes of k-points, the list's energies can be several meV off.", "Another structure of this formula, one from the Materials Project in space group P-62m, lies 51 meV per atom below the crystal.", "The lowest calculated mixture of competing phases rests on the fitted energy of Ti, with which that metal's compounds are usually off by 0.1 eV for each of its atoms, and seldom by over 0.3. Alloys and other metal-rich compounds of Ti are left out in r²SCAN+U, and one of them might lower the mixture.", "Spins are opposed in all of the Ti1–Ti2 pairs at 2.83 Å and in none of the Ti2–Ti6 pairs at 2.86 Å. The pairs that O bridges at over 140° are Ti–O–Ti at 4.04 to 4.13 Å (146 to 153°), all parallel; and Ti–O–Ti at 4.06 Å (147°), all opposed.", "This is the lowest state found from 15 collinear starts. The list's distances and energies, per magnetic atom, are from rougher runs with fewer k-points, on the structure relaxed from parallel spins. With the two compared states relaxed and with the full k-points, this state lies 22 meV per magnetic atom below the state without moments. The atoms that count as magnetic here are 2/3 of the Ti.", "The electrons with a U may settle in several states, and this is the lowest that a search found in this cell.", "The crystal comes out as a metal with its U, which suits insulators: a U favours moments, and an order of charges or orbitals that would open a gap can be missed."]}}